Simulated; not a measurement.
{"formula": "Ca2Au2Al3", "space_group": "C2/m", "property": "plasma frequency and Fermi velocity", "method": {"name": "r²SCAN", "program": "The DFT code and BoltzTraP2 26.3.1", "known_error": "In our tests on 28 metals, its plasma frequencies missed the measured ones by 13% in the median and were mostly too high, most of all in the magnets Fe and FeSn, at 1.7 and 2.6 times the measured."}, "notes": ["BoltzTraP2 interpolated the bands from 2732 irreducible k-points. The sums over the Fermi surface are at 300 K, without spin–orbit coupling. The plasma frequency is Drude's, unscreened. All electrons are taken to have one mean free path λ, which isn't calculated. Correlations that make electrons heavier are left out."], "values": {"plasma_frequency_eV": 4.63, "rms_fermi_velocity_1e5_m_per_s": 5.79, "resistivity_times_mean_free_path_1e-16_ohm_m2": 14.9, "lowest_plasma_frequency_eV": 3.88, "highest_plasma_frequency_eV": 5.19, "resistivity_times_mean_free_path_along_best_axis_1e-16_ohm_m2": 13.1, "resistivity_times_mean_free_path_along_worst_axis_1e-16_ohm_m2": 20.0}, "structure": {"cell": {"a": 10.718, "b": 4.313, "c": 7.151, "beta": 117.61}, "sites": [["Ca", "4i", 0.3546, 0, 0.2232], ["Au", "4i", 0.3625, 0, 0.7792], ["Al", "2a", 0, 0, 0], ["Al", "4i", 0.1271, 0, 0.4359]], "relaxed_in": "r²SCAN", "starting_structure": "a calculated one from the Alexandria database"}, "ground_state": {"method": "r²SCAN", "program": "dft", "energy_above_hull_meV_per_atom": 67, "magnetic_order": "none"}, "notes_on_the_results": {"notes": ["The plasma frequency is 5.19 eV along b, 4.73 at 15° from [101] and 3.88 at 10° from [10−1], with a root mean square of 4.63. On their own k-mesh, these sums have 0.51 states per eV and atom at the Fermi level.", "The resistivity times λ is 13.1 × 10⁻¹⁶ Ω m² at 17° from [101], 13.3 along b and 20.0 at 8° from [10−1], with a harmonic mean of 14.9."]}, "run_times": {"this_property": ["r²SCAN single point with band energies, 8 runs (7 atoms, 288 k-points): from 9 s (bands at 144 k-points) to 17 s (bands at 1,366 k-points) on 16 vCPUs (AMD EPYC), summing to 1.7 min.", "BoltzTraP2, band interpolation and Boltzmann transport, 4 runs (7 atoms, 4 bands): from 10 s (352 irreducible k-points) to 53 s (2,732 irreducible k-points) on 4 vCPUs (AMD EPYC), summing to 89 s.", "Together these used 33 vCPU-minutes."]}}